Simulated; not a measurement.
{"subject": "β-Ga₂O₃ with H on 1.67% of the O sites (9.5×10²⁰ cm⁻³)", "series": ["Dopants on 1.67% of the O sites of β-Ga₂O₃ (9.5×10²⁰ cm⁻³)", "H on O in β-Ga₂O₃"], "host": {"name": "β-Ga₂O₃", "space_group": "C2/m", "conventional_vectors_ang": {"a": [12.256, 0.0, 0.005], "b": [0.0, 3.04, 0.0], "c": [-1.389, 0.0, 5.641]}, "about": "Its lattice was relaxed beforehand in our DFT code, with r²SCAN.", "conduction_edge_at": "Γ", "valence_edge_at": "a point 0.70 Å⁻¹ from Γ"}, "cell": {"about": "One neutral dopant in a periodic cell with the undoped lattice, so the dopants form an ordered array, all of them substitutional, with no pairs, clusters or compensating defects. It doesn't show whether so much can be dissolved, or how much of it would be active in a real sample. In particular, one neutral dopant can't form a negative DX centre by taking another's electron.", "formula": "Ga40O59H", "nearest_dopants_apart_ang": 10.6, "vectors_ang": [[4.74, 7.599, 5.643], [-4.74, 7.599, -5.643], [-2.777, 0.0, 11.282]]}, "structure": {"method": "r²SCAN in VASP 6.6.1 (our patched build), on a k-mesh of 3×3×3, through Γ, with our own optimiser. PBEsol first relaxed 13 starts with no symmetry in a cell of 60 atoms: the dopant on each of the 3 distinct sites, and on the best one or two, with its neighbours moved out or in, with a bond broken in either of two ways, and shaken. r²SCAN then relaxed the lowest few there, each with the symmetry that it nearly had, and the best once more with no symmetry and a bond stretched. The lowest, and up to three others that might be lower at this concentration, were then relaxed in this cell. A form with less symmetry is taken only if it's lower by about 0.03 eV. In r²SCAN, a dopant whose valence differs from the replaced atom's began with a moment, and unless one is given lost it, or was lower without it. A hybrid's own relaxation, which wasn't run, might trap a carrier that this leaves free.", "site": "O 4i, beside 3 Ga (1 of them tetrahedral)", "point_group": "m", "keeps_the_site's_symmetry": true, "dopant's_move_ang": 0.23, "bonds_ang": ["Ga 1.617", "Ga 2.286", "Ga 2.286"], "the_replaced_atom's_bonds_ang": ["Ga 1.836", "Ga 1.945", "Ga 1.945"], "atoms_near_the_dopant_ang": ["H 0.000 0.000 0.000", "Ga -0.478 0.000 -1.544", "Ga -0.436 1.648 1.523", "Ga -0.436 -1.648 1.523", "O -0.578 0.000 2.686", "O -1.488 1.511 -1.827", "O -1.488 -1.511 -1.827", "O -2.261 -1.506 1.014", "O -2.261 1.506 1.014", "O 1.463 1.490 2.031", "O 1.463 -1.490 2.031", "O 2.322 1.505 -1.004", "O 2.322 -1.505 -1.004", "O 0.830 0.000 -2.871", "O -0.036 3.037 0.250", "O -0.036 -3.037 0.250", "Ga 2.846 1.522 0.756", "Ga 2.846 -1.522 0.756", "Ga -3.307 0.000 0.764", "Ga -0.495 3.037 -1.536", "Ga -0.495 -3.037 -1.536", "Ga 2.726 0.000 -2.177", "Ga 1.352 0.000 3.453", "O -3.773 0.000 -1.006", "O 3.836 0.000 1.056"], "other_forms": [{"energy_over_it_eV": 0.19, "site": "O 4i, beside 3 Ga (2 of them tetrahedral)", "point_group": "m", "keeps_the_site's_symmetry": true, "dopant's_move_ang": 0.3, "bonds_ang": ["Ga 1.724", "Ga 1.724", "Ga 2.454"]}], "notes": ["Another site or form lies close, and the other methods might prefer it."]}, "lattice_strain": {"method": "r²SCAN in VASP 6.6.1 (our patched build): the doped cell's stress, less the undoped cell's and corrected for the plane waves' cutoff and the forces left on its atoms, over the host's stiffness. This is the strain that would free the cell, to first order, averaged over the dopant's orientations. It includes the free carriers' own effect. The bands below are at the undoped lattice, and the gap's further change is the undoped host's under this strain, in r²SCAN.", "known_error": "Against measured lattices, for 17 dopants in Si, Ge, diamond, GaAs, GaSb and two oxides, the median error in the strain over the dopants' density was 0.25 Å³, or 9%, with every sign right, which passed our check. In those oxides, Nb's in SrTiO₃ was 1% too large, and Sn's in In₂O₃ 37% too small. It has no layered host.", "mean_linear_strain_percent": 0.204, "by_axis_percent": {"along a": 0.098, "along b": 0.291, "normal to a and b": 0.222}, "linear_strain_over_the_dopants'_density_ang3": 2.14, "gap's_further_change_eV": -0.048}, "bands": {"method": "Each method is a self-consistent run in VASP 6.6.1 (our patched build) on the structure above, with a Gaussian smearing of 0.08 eV and no spin–orbit coupling. Our own script unfolds its orbitals by projecting them on the host's Bloch states. A doped cell's band edge is where most of the weight of the host's edge state has gone, so the dopant's own states may lie in the gap beyond it. Where the dopant splits degenerate states, an edge or valley is the mean of those that fold onto one k-point of the cell. Changes are from the same cell with no dopant, and an edge's own shift is against the mean potential at the cores of the host's atoms beyond the dopant's neighbours. A share on an atom is that of the weight within all the atoms' spheres. Carriers count as free where over half of their orbital (or 35%, if that gives a whole number of them) lies on the host's few states nearest the edge, or nearly all on its nearest dozen, and the edge itself holds some. Two filled orbitals that share one such state evenly count as one. The plane waves reach 430 eV, with the PAW files Ga_d_GW, H_GW and O_GW. The undoped host's Fermi surface for that many carriers comes from fine k-meshes of its primitive cell, in the same method, at 0 K, and gives the rigid bands' values. The unfolded band's shift and slope at one pair of k-points then give the values with the dopant, and those with the same carriers in a uniform background in its place. Those points lie away from the array's Bragg planes, on HSE06's surface for the nearest of 0.5, 1, 2 or 3 carriers in the cell. An ordered array also slows an orbital just by mixing in the host's states that it folds nearby, as a random alloy wouldn't. So the slope is divided by that which the same mixture of up to 14 of the nearest would have in the rigid bands. The Fermi level and the edges keep the array's repulsion between those states, except among nearly level ones, whose mean is taken. The optical mass is ne²/ε₀ωp², with ωp unscreened, so a measured plasma edge lies lower by about √ε∞. It has no enhancement by phonons. None of these functionals has the carriers' dynamical screening, which narrows a real doped crystal's gap, and only the hybrid has part of their exchange. The absorption edge is the lowest vertical transition that the carriers don't block, whether or not it's allowed, with no excitons or band tails. The band that holds no carriers is taken to shift as its edge does. The array folds host states near the conduction edge onto each other, and the dopant's self-consistent potential mixes them. The scattering potential is the root-mean-square matrix element between those that first become nearly level, about 1.19 eV from the edge and 0.67 Å⁻¹ apart, times the cell's volume. Where a second band is nearly level at the same wavevector, the mean includes the element with it too, which may be zero by symmetry. In the Born approximation the rate of scattering between them goes as its square. It isn't a mobility, and says nothing of scattering between other states. It's left out where the dopant mixes them strongly with further levels.", "known_error": "The masses missed our check against measured plasma energies: for 10 pairs of host and dopant, HSE06's median error was 32%, and the meta-GGAs' 19 to 34%. In HSE06, Mo in In₂O₃ got no mass, and counts as a miss. P in Ge was within 1%, Sn in In₂O₃ about 10% too light, C in GaAs 45% too heavy, and Nb in SrTiO₃ 65% too light. Two labs' masses for Al in ZnO themselves differ by a factor of 1.8. The rise of the absorption edge, or of the Fermi level over the valence edge, missed our check: for 10 donors in oxides and GaN, HSE06's was always above the measured one, by a median of 0.24 eV, or 82%, and the meta-GGAs' by 0.23 to 0.29 eV. It had the right order in 39 of the 41 pairs of one lab's samples that differ by over 0.05 eV. The gap's narrowing by carriers missed our check: for Si in β-Ga₂O₃ and Zn in GaAs, HSE06 gave only about 12% of that inferred from measurements, and the meta-GGAs about 5%. In our tests on F in ZnO and Al in Si, a cutoff of 620 eV with finer grids moved the meta-GGAs' change of gap, Fermi level and mass by at most 1%. For Al in 54 atoms of Si, a finer k-mesh moved HSE06's by 3%, 1% and under 1%. The array's shape matters. For 147 dopants in two shapes of cell, scaled to one concentration, r²SCAN's change of gap differed by a median of 0.012 eV (28% of it), and for one in ten by over 0.04 eV, or more than its own size. Between two shapes of cell, for 120 donors and acceptors in r²SCAN, the dopant's effect on the Fermi level differed by a median of 0.006 eV (2% of its depth), and for one in ten by over 0.04 eV (9%). Its effect on the mass differed by under 4% of the mass for nine in ten.", "HSE06, a screened hybrid": {"k_mesh": "2×2×2, shifted off Γ", "spin": "It was run without spin.", "outcome": "Each dopant gives 1 free electron to the host's conduction band, or 9.5×10²⁰ cm⁻³.", "undoped_gap_eV": 4.151, "gap_change_eV": 0.031, "conduction_edge": {"shift_eV": 0.004, "weight_kept_percent": 96, "on_the_dopant_percent": 1.0}, "valence_edge": {"shift_eV": -0.027, "weight_kept_percent": 93, "on_the_dopant_percent": 0.1}, "free_electrons": {"with_the_dopant": {"fermi_level_above_the_conduction_edge_eV": 0.884, "fermi_level_above_the_valence_edge_eV": 5.065, "absorption_edge's_rise_eV": 0.923, "optical_mass_in_electron_masses": 0.49, "unscreened_plasma_energy_eV": 1.64}, "undoped_in_a_uniform_background": {"gap_change_eV": -0.108, "fermi_level_above_the_conduction_edge_eV": 1.071, "absorption_edge's_rise_eV": 0.973, "optical_mass_in_electron_masses": 0.403, "unscreened_plasma_energy_eV": 1.8}, "undoped_with_rigid_bands": {"fermi_level_above_the_conduction_edge_eV": 1.044, "absorption_edge's_rise_eV": 1.053, "optical_mass_in_electron_masses": 0.412, "optical_mass_by_axis": {"along a": 0.423, "along b": 0.41, "normal to a and b": 0.404}, "unscreened_plasma_energy_eV": 1.78, "states_at_the_fermi_level_per_eV_cm3": 1.7e+21}}, "band_at_the_fermi_surface": {"slope_over_the_undoped_band's": 0.84, "with_only_the_seven_nearest_put_down_to_the_array": 0.84, "with_the_array's_own_slowing": 0.78, "weight_kept_percent": 83, "on_the_dopant_percent": 0.5, "on_the_replaced_atom_when_undoped_percent": 0.9}, "scattering_potential_for_electrons_eV_ang3": 110.0, "notes": ["The dopant's effect on the Fermi level's depth is uncertain, as another method's note shows."]}, "r²SCAN, a meta-GGA": {"k_mesh": "3×3×3, through Γ", "spin": "It was run without spin.", "outcome": "Each dopant gives 1 free electron to the host's conduction band, or 9.5×10²⁰ cm⁻³.", "undoped_gap_eV": 2.964, "gap_change_eV": 0.128, "conduction_edge": {"shift_eV": 0.1, "weight_kept_percent": 95, "on_the_dopant_percent": 1.1}, "valence_edge": {"shift_eV": -0.028, "weight_kept_percent": 93, "on_the_dopant_percent": 0.1}, "free_electrons": {"with_the_dopant": {"fermi_level_above_the_conduction_edge_eV": 0.859, "fermi_level_above_the_valence_edge_eV": 3.95, "absorption_edge's_rise_eV": 0.989, "optical_mass_in_electron_masses": 0.518, "unscreened_plasma_energy_eV": 1.59}, "undoped_in_a_uniform_background": {"gap_change_eV": -0.012, "fermi_level_above_the_conduction_edge_eV": 1.046, "absorption_edge's_rise_eV": 1.036, "optical_mass_in_electron_masses": 0.425, "unscreened_plasma_energy_eV": 1.76}, "undoped_with_rigid_bands": {"fermi_level_above_the_conduction_edge_eV": 1.043, "absorption_edge's_rise_eV": 1.045, "optical_mass_in_electron_masses": 0.425, "optical_mass_by_axis": {"along a": 0.436, "along b": 0.424, "normal to a and b": 0.416}, "unscreened_plasma_energy_eV": 1.76, "states_at_the_fermi_level_per_eV_cm3": 1.7e+21}, "rigid_bands'_change_with_spin_orbit_coupling": {"fermi_level's_depth_eV": 0.0, "optical_mass_percent": 0}}, "band_at_the_fermi_surface": {"slope_over_the_undoped_band's": 0.82, "with_only_the_seven_nearest_put_down_to_the_array": 0.82, "with_the_array's_own_slowing": 0.76, "weight_kept_percent": 82, "on_the_dopant_percent": 0.5, "mostly_in_its_shell": "s", "on_the_replaced_atom_when_undoped_percent": 0.9}, "scattering_potential_for_electrons_eV_ang3": 100.0, "notes": ["The dopant's effect on the Fermi level's depth is uncertain. Against the uniform background it's -0.19 eV by the sampled k-points, but -0.13 eV by the two cells' own k-meshes, of a depth of 0.86 eV."]}, "TASK, a meta-GGA made for band gaps": {"k_mesh": "3×3×3, through Γ", "spin": "It was run without spin.", "outcome": "Each dopant gives 1 free electron to the host's conduction band, or 9.5×10²⁰ cm⁻³.", "undoped_gap_eV": 4.059, "gap_change_eV": 0.082, "conduction_edge": {"shift_eV": 0.056, "weight_kept_percent": 96, "on_the_dopant_percent": 0.9}, "valence_edge": {"shift_eV": -0.026, "weight_kept_percent": 93, "on_the_dopant_percent": 0.1}, "free_electrons": {"with_the_dopant": {"fermi_level_above_the_conduction_edge_eV": 0.783, "fermi_level_above_the_valence_edge_eV": 4.923, "absorption_edge's_rise_eV": 0.868, "optical_mass_in_electron_masses": 0.56, "unscreened_plasma_energy_eV": 1.53}, "undoped_in_a_uniform_background": {"gap_change_eV": -0.034, "fermi_level_above_the_conduction_edge_eV": 0.976, "absorption_edge's_rise_eV": 0.945, "optical_mass_in_electron_masses": 0.437, "unscreened_plasma_energy_eV": 1.73}, "undoped_with_rigid_bands": {"fermi_level_above_the_conduction_edge_eV": 0.971, "absorption_edge's_rise_eV": 0.974, "optical_mass_in_electron_masses": 0.438, "optical_mass_by_axis": {"along a": 0.456, "along b": 0.433, "normal to a and b": 0.427}, "unscreened_plasma_energy_eV": 1.73, "states_at_the_fermi_level_per_eV_cm3": 1.8e+21}}, "band_at_the_fermi_surface": {"slope_over_the_undoped_band's": 0.78, "with_only_the_seven_nearest_put_down_to_the_array": 0.78, "with_the_array's_own_slowing": 0.71, "weight_kept_percent": 78, "on_the_dopant_percent": 0.5, "on_the_replaced_atom_when_undoped_percent": 0.8}, "scattering_potential_for_electrons_eV_ang3": 93.0, "notes": ["The dopant's effect on the Fermi level's depth is uncertain. Against the uniform background it's -0.19 eV by the sampled k-points, but -0.13 eV by the two cells' own k-meshes, of a depth of 0.78 eV."]}, "LAK, a meta-GGA made for gaps and bonding": {"k_mesh": "3×3×3, through Γ", "spin": "It was run without spin.", "outcome": "Each dopant gives 1 free electron to the host's conduction band, or 9.5×10²⁰ cm⁻³.", "undoped_gap_eV": 3.245, "gap_change_eV": 0.124, "conduction_edge": {"shift_eV": 0.097, "weight_kept_percent": 96, "on_the_dopant_percent": 1.1}, "valence_edge": {"shift_eV": -0.026, "weight_kept_percent": 93, "on_the_dopant_percent": 0.1}, "free_electrons": {"with_the_dopant": {"fermi_level_above_the_conduction_edge_eV": 0.844, "fermi_level_above_the_valence_edge_eV": 4.213, "absorption_edge's_rise_eV": 0.969, "optical_mass_in_electron_masses": 0.522, "unscreened_plasma_energy_eV": 1.59}, "undoped_in_a_uniform_background": {"gap_change_eV": -0.005, "fermi_level_above_the_conduction_edge_eV": 1.026, "absorption_edge's_rise_eV": 1.023, "optical_mass_in_electron_masses": 0.426, "unscreened_plasma_energy_eV": 1.75}, "undoped_with_rigid_bands": {"fermi_level_above_the_conduction_edge_eV": 1.024, "absorption_edge's_rise_eV": 1.026, "optical_mass_in_electron_masses": 0.427, "optical_mass_by_axis": {"along a": 0.436, "along b": 0.425, "normal to a and b": 0.419}, "unscreened_plasma_energy_eV": 1.75, "states_at_the_fermi_level_per_eV_cm3": 1.7e+21}}, "band_at_the_fermi_surface": {"slope_over_the_undoped_band's": 0.82, "with_only_the_seven_nearest_put_down_to_the_array": 0.81, "with_the_array's_own_slowing": 0.76, "weight_kept_percent": 82, "on_the_dopant_percent": 0.5, "mostly_in_its_shell": "s", "on_the_replaced_atom_when_undoped_percent": 0.8}, "scattering_potential_for_electrons_eV_ang3": 100.0, "notes": ["The dopant's effect on the Fermi level's depth is uncertain. Against the uniform background it's -0.18 eV by the sampled k-points, but -0.13 eV by the two cells' own k-meshes, of a depth of 0.84 eV."]}, "agreement": "The methods agree on the number of free carriers. At the undoped lattice the gap widens in HSE06, r²SCAN, TASK and LAK. Against the rigid bands', the optical mass rises in HSE06, r²SCAN, TASK and LAK."}, "run_times": ["PBEsol relaxation of a doped cell in VASP, 13 runs (60 atoms): 184 to 879 s each on 8 vCPUs (AMD EPYC, Intel Xeon).", "r²SCAN relaxation of a doped cell in VASP, 8 runs (60 to 100 atoms): 1,039 to 3,377 s each on 32 vCPUs (AMD EPYC).", "r²SCAN bands of the doped cell in VASP (100 atoms): 1,347 s on 32 vCPUs (AMD EPYC).", "r²SCAN bands of the undoped cell in VASP (100 atoms): 1,295 s on 32 vCPUs (AMD EPYC).", "r²SCAN bands of the undoped cell with carriers in a uniform background in VASP (100 atoms): 778 s on 32 vCPUs (Intel Xeon).", "TASK bands of the doped cell in VASP (100 atoms): 1,340 s on 32 vCPUs (AMD EPYC).", "TASK bands of the undoped cell in VASP (100 atoms): 990 s on 32 vCPUs (AMD EPYC).", "TASK bands of the undoped cell with carriers in a uniform background in VASP (100 atoms): 1,483 s on 32 vCPUs (AMD EPYC).", "LAK bands of the doped cell in VASP (100 atoms): 1,146 s on 32 vCPUs (AMD EPYC).", "LAK bands of the undoped cell in VASP (100 atoms): 1,536 s on 32 vCPUs (AMD EPYC).", "LAK bands of the undoped cell with carriers in a uniform background in VASP (100 atoms): 1,179 s on 32 vCPUs (AMD EPYC).", "HSE06 bands of the doped cell in VASP (100 atoms): 13,906 s on 32 vCPUs (AMD EPYC).", "HSE06 bands of the undoped cell in VASP (100 atoms): 15,201 s on 32 vCPUs (AMD EPYC).", "HSE06 bands of the undoped cell with carriers in a uniform background in VASP (100 atoms): 10,836 s on 32 vCPUs (AMD EPYC).", "r²SCAN stress of the doped cell in VASP (100 atoms): 1,731 s on 32 vCPUs (AMD EPYC).", "r²SCAN stress of the undoped cell in VASP (100 atoms): 1,698 s on 32 vCPUs (AMD EPYC)."]}